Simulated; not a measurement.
{"formula": "HfMnFe", "space_group": "Imma", "property": "relaxed structure and formation energy", "method": {"name": "r²SCAN", "program": "dft", "known_error": "On magnetic metals in our tests, it missed measured formation enthalpies by 0.08 eV per atom and volumes by 2% on average. Its competing phases and elements may have used any of our builds. Put on one zero, their energies agreed within 0.13 meV per atom in nine of ten, but about one magnetic run in fifty ended in another state."}, "notes": ["A learned potential took the relaxation's first steps, and DFT finished it. No distortion of lower symmetry was looked for, except any that an order of spins or orbitals brings, so the crystal may be unstable against one.", "The values with spin–orbit coupling rest on a further run, with no atom moved and the spins started along c. All the others leave it out.", "The hull is built from a list of measured and predicted phases of these elements, in the same method. Most of those were relaxed by a learned potential and then loosely by DFT, which in a few left the potential's cell as it was.", "In our tests the cohesive energies of 22 transition metals missed by 0.4 eV per atom on average, and a compound carries its elements' errors in proportion.", "The states at the Fermi level are averaged over about 0.1 eV.", "Our list of phases has no other structure of this formula, so none was compared.", "r²SCAN puts the magnetic metals Cr, Fe and Co too low in energy beside many of their compounds, so one that has been made can seem unstable, most of all where that element is among its competing phases. In our tests, the formation energies of CoSb, Co₂P, Zr₂Co, HfCo₂, FeGe, FeSi and Cr₃Si lay about 0.1 to 0.2 eV per atom above measured ones, but those of Pt's alloys with Cr or Fe (CrPt₃, FePt, FePt₃ and Fe₃Pt) lay about as far below.", "r²SCAN can give a metal moments that are too large, or that the real one lacks, and can choose the wrong order."], "values": {"formation_energy_eV_per_atom": -0.164, "energy_above_hull_meV_per_atom": 59, "cohesive_energy_eV_per_atom": 4.92, "band_gap_eV": 0.0, "states_at_fermi_level_per_eV_per_atom": 0.57, "unenhanced_sommerfeld_coefficient_mJ_per_K2_per_mol_of_atoms": 1.35, "density_g_per_cm3": 10.96, "volume_Å3_per_atom": 14.61, "magnetic_order": "ferrimagnetic", "kind_of_order_is_decided_in_this_method": true, "net_moment_μB_per_formula_unit": 3.36, "formation_energy_with_spin_orbit_eV_per_atom": -0.17, "band_gap_with_spin_orbit_eV": 0.0, "states_at_fermi_level_with_spin_orbit_per_eV_per_atom": 0.58, "dimensions_of_bonding": 3, "is_polar": false, "nearest_neighbours_Å": {"Fe–Fe": 2.46, "Mn–Fe": 2.49, "Hf–Fe": 2.89}, "neighbours": {"Hf": "6 Fe (2 at 2.89 and 4 at 2.96 Å), 6 Mn (4 at 2.90 and 2 at 2.93 Å) and 4 Hf (2 at 3.03 and 2 at 3.08 Å)", "Mn": "4 Fe at 2.49 Å, 2 Mn at 2.55 Å and 6 Hf (4 at 2.90 and 2 at 2.93 Å) [icosahedron]", "Fe": "2 Fe at 2.46 Å, 4 Mn at 2.49 Å and 6 Hf (2 at 2.89 and 4 at 2.96 Å) [icosahedron]"}, "lowest_mixture_of_other_formulas": [{"formula": "HfFe2", "space_group": "Fd-3m", "share_of_atoms": 0.5, "formation_energy_eV_per_atom": -0.256, "structure_is_from": "the Materials Project"}, {"formula": "HfMn2", "space_group": "P6_3/mmc", "share_of_atoms": 0.5, "formation_energy_eV_per_atom": -0.192, "structure_is_from": "the Materials Project"}], "energy_above_that_mixture_meV_per_atom": 59}, "structure": {"cell": {"a": 5.094, "b": 4.915, "c": 7.004}, "sites": [["Hf", "4e", 0, 0.25, 0.6263], ["Mn", "4c", 0.25, 0.25, 0.25], ["Fe", "4a", 0, 0, 0]], "relaxed_in": "r²SCAN", "before_relaxation": {"source": "a calculated one from the Alexandria database", "space_group": "Imma", "cell": {"a": 4.92, "b": 4.922, "c": 7.005}, "sites": [["Hf", "4e", 0, 0.25, 0.6246], ["Mn", "4c", 0.25, 0.25, 0.25], ["Fe", "4a", 0, 0, 0]]}}, "notes_on_the_results": {"notes": ["The formation energy is relative to hcp Hf, antiferromagnetic δ-Mn (lower in r²SCAN than its usual form) and ferromagnetic bcc Fe.", "The relaxed crystal is itself among the listed phases, one from Alexandria."]}, "run_times": {"relaxation_and_ground_state": ["The learned potential PET-OMat, first guess at the structure, which DFT may not use (6 atoms): 8 s on 4 vCPUs (AMD EPYC).", "r²SCAN single point, 3 runs (6 atoms, spin-polarised): from 19 s (5×5×5 k-mesh) to 54 s (8×8×8 k-mesh, light settings) on 4 vCPUs (AMD EPYC), summing to 1.9 min.", "r²SCAN relaxation, 5 runs (spin-polarised): from 17 s (6 atoms, 8×8×8 k-mesh, 6 steps) to 71 s (12 atoms, 240 k-points, 7 steps) on 16 vCPUs (AMD EPYC), summing to 3.3 min.", "r²SCAN single point, 8 runs: from 11 s (6 atoms, 8×8×8 k-mesh, light settings) to 53 s (6 atoms, 8×8×8 k-mesh, spin-polarised, light settings) on 4 vCPUs (AMD EPYC), summing to 3.9 min.", "r²SCAN single point, 12 runs (spin-polarised): from 12 s (12 atoms, 256 k-points, light settings) to 51 s (12 atoms, 500 k-points) on 16 vCPUs (AMD EPYC), summing to 4.7 min.", "r²SCAN single point with band energies (6 atoms, 10×10×10 k-mesh, bands at 369 k-points, spin-polarised): 17 s on 16 vCPUs (AMD EPYC).", "r²SCAN single point with density of states (6 atoms, 192 k-points, 1,536-point k-mesh for the density of states, spin-polarised): 13 s on 16 vCPUs (AMD EPYC).", "r²SCAN+SOC single point with density of states (6 atoms, 192 k-points, 1,536-point k-mesh for the density of states): 28 s on 16 vCPUs (AMD EPYC).", "Together these used 2.8 vCPU-hours."]}}